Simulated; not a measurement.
{"formula": "TiMnCoRh", "space_group": "F-43m", "property": "plasma frequency and Fermi velocity", "method": {"name": "r²SCAN", "program": "The DFT code and BoltzTraP2 26.3.1", "known_error": "In our tests on 28 metals, its plasma frequencies missed the measured ones by 13% in the median and were mostly too high, most of all in the magnets Fe and FeSn, at 1.7 and 2.6 times the measured."}, "notes": ["BoltzTraP2 interpolated the bands from 145 irreducible k-points. The sums over the Fermi surface are at 300 K, without spin–orbit coupling. The plasma frequency is Drude's, unscreened. All electrons are taken to have one mean free path λ, which isn't calculated. Correlations that make electrons heavier are left out.", "These are the figures of the magnetic order that is given, and can change much with that order.", "The remaining notes are on the crystal's structure and ground state.", "r²SCAN puts the magnetic metals Cr, Fe and Co too low in energy beside many of their compounds, so one that has been made can seem unstable, most of all where that element is among its competing phases.", "r²SCAN can give a metal moments that are too large, or that the real one lacks, and can choose the wrong order."], "values": {"plasma_frequency_eV": 3.15, "rms_fermi_velocity_1e5_m_per_s": 3.44, "resistivity_times_mean_free_path_1e-16_ohm_m2": 19.0, "spin_polarisation_of_current_percent": 89}, "structure": {"cell": {"a": 6.01}, "sites": [["Ti", "4a", 0, 0, 0], ["Mn", "4b", 0.5, 0.5, 0.5], ["Co", "4c", 0.25, 0.25, 0.25], ["Rh", "4d", 0.75, 0.75, 0.75]], "relaxed_in": "r²SCAN", "starting_structure": "a calculated one from the Alexandria database"}, "ground_state": {"method": "r²SCAN", "program": "dft", "energy_above_hull_meV_per_atom": 30, "magnetic_order": "ferromagnetic"}, "notes_on_the_results": {"notes": ["The mean plasma frequency is 3.06 eV for the majority spin and 0.75 eV for the minority spin, which add in squares. In these sums the two spins have 0.39 and 0.04 states per eV and atom, with root-mean-square velocities of 3.52 and 2.57 × 10⁵ m/s. With one relaxation time, the current's spin polarisation is 89%, in favour of the majority spin."]}, "run_times": {"this_property": ["r²SCAN single point with band energies, 3 runs (4 atoms, 16×16×16 k-mesh, spin-polarised): from 21 s (bands at 56 k-points) to 38 s (bands at 320 k-points) on 4 vCPUs (AMD EPYC), summing to 87 s.", "BoltzTraP2, band interpolation and Boltzmann transport, 2 runs (4 atoms, 6 bands): 8 s (56 irreducible k-points) and 10 s (145 irreducible k-points) on 4 vCPUs (AMD EPYC).", "Together these used 7.0 vCPU-minutes."]}}